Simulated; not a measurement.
{"fragment": "Cl", "formula": "Cl", "covered_by": "F*, 16 in the cell, or 10.1 a nm²", "face": "MnP-type RhSi(011)", "about": "Part of a network of reactions for the thermal atomic layer deposition of RhSi on itself. The slab was cut from the crystal at rev-vdW-DF2's lattice (a = 5.570, b = 3.107, c = 6.393 Å), and is 7.0 Å thick, with its lowest 50% of atoms held and Si outermost. In rev-vdW-DF2 it had the lowest surface energy of 38 endings of 9 low-index faces that aren't polar, each in its smallest cell, at chemical potentials midway between those of the film's equilibria with its two neighbouring solids. In rev-vdW-DF2's tests of this slab with Cl, CO and an adatom, a finer k-mesh than the energies' moved an energy of adsorption by up to 0.02 eV (1.2%), and more held layers by 0.05 eV (3.8%), where the percentages are of those energies' mean size. The film is taken to be this form of the crystal, though it may grow in another, or be amorphous.", "method": "Plane-wave PAW DFT in our DFT code. rev-vdW-DF2 made the structures and vibrations, from starts that learned potentials proposed, and r²SCAN+rVV10, optB88-vdW and RPBE are single points on those structures. optB88-vdW is close kin to rev-vdW-DF2, so their agreement shows little. RPBE has no dispersion, so it binds large fragments too weakly, to the slab and to each other. A star marks what is adsorbed. Energies are electronic, with no zero-point energy unless they say so. PET-MAD ran with D3 dispersion. The slab is Rh48Si48, with its lowest 48 atoms held, in a cell of 1.58 nm² by 22.5 Å, with a dipole correction. Its k-mesh is 2×2 shifted for structures and 2×2 shifted for energies, which are extrapolated from a Gaussian smearing of 0.2 eV. Each energy had a search for lower electronic states. rev-vdW-DF2's also tested for a magnet, and the other methods have spin only where it found one. In a bond or a structure the slab's atoms are marked (s) and the layer's (l), and z is from the slab's highest atom under the layer alone. Atoms count as bonded within 1.22 times the sum of their covalent radii plus 0.1 Å, and hollows of different stacking aren't told apart. Wavenumbers are with the slab held still, so by the reduced mass the stretch of a bond to one of its atoms is too low, by up to about half where that atom is much the lighter. The layer is held still too, so the stretch of a heavy atom's bond to one of its light atoms can be several times too low. The layer's copies are spectators, and whatever the equation names is added to them. Every structure has that same count, which stay whole on the slab but are arranged anew, and its energy is taken against the layer alone, as its own search arranged it, which needn't be the lowest way. What is added can squeeze the spectators into the rest of a small cell, which can cost more than on a wide face at this coverage. Only a metal atom that is added, bare or in a complex, may bond to spectators, and not if one of its ligands is their like. Any other bond to one counts as another species, and so as another step. Whether such a layer would form, or last at a process's temperature, isn't tested here.", "the_layer_alone_in_rev-vdW-DF2": {"copies_by_their_bonds": {"F to 1 Si": 13, "F to 1 Rh and 1 Si": 3}, "it_rebuilds_the_face": "It moves atoms of the slab by up to about 1.8 Å."}, "known_errors": ["Against 9 binding energies of H, O and small molecules on Ru, Rh and Ir, derived from measurements, the mean absolute error was 0.33 eV (29% of the mean size) in rev-vdW-DF2, 0.49 (43%) in r²SCAN+rVV10, 0.33 (29%) in optB88-vdW and 0.29 (25%) in RPBE. In rev-vdW-DF2, all of them were too strong. RPBE's error is mostly that of NH₃ and two alkanes, which it binds too weakly or not at all. In rev-vdW-DF2, 7 differences between them of over 0.2 eV (0.61 on average) were 25% off, and 100% had the right sign. So rev-vdW-DF2 missed our pass mark (0.2 eV and 25%, with differences under 50% off and 85% right in sign). Trends between faces are barely tested. No measured case had a halogen, a precursor or a large ligand, or was on Mo or a compound.", "That check is of clean faces. Among spectators only two values were checked, water's binding among O on Ru and CO's barrier to burning among O on Rh (with 0.44 of a layer, against the measured 0.5), and the mean absolute error was 0.18 eV (20% of the mean size) in rev-vdW-DF2, 0.33 (37%) in r²SCAN+rVV10, 0.18 (21%) in optB88-vdW and 0.27 (30%) in RPBE. These are too few for a pass.", "A lower arrangement may exist. A fragment that is no step's reactant has seldom had such a start.", "Of 161 random states and tops on covered faces, a search twice as long from another seed found one lower by over 0.1 eV for 29 (18%), by 1.12 eV at most, and only a higher one for 25. It found one for 1 of the 2 that had none.", "In 14 random cases with no spin in the narrower cells, VASP's r²SCAN+rVV10 gave the saddles' heights over their two ends within 0.008 eV of this program's on average (1.0% of their mean size), and 0.04 eV at worst."], "search": "The learned potential PET-MAD relaxed 116 starts, and then 64 changes to the lowest. Some were set aside, as one of the slab's atoms left its site (5 starts). Another learned potential relaxed the lowest again. DFT relaxed 5 of the proposed structures.", "reaction": "Cl(g) → Cl*", "its_energy_eV": {"covered": {"r²SCAN+rVV10": -3.4, "RPBE": -2.55, "signs": "agree"}, "clean": {"rev-vdW-DF2": -3.63, "r²SCAN+rVV10": -3.73, "optB88-vdW": -3.63, "RPBE": -3.3}}, "rise_from_the_clean_face_eV": {"rev-vdW-DF2": 0.39, "r²SCAN+rVV10": 0.32, "optB88-vdW": 0.39, "RPBE": 0.74, "range": "0.42 eV, 91% of their mean size (0.07 eV without RPBE)", "signs": "agree"}, "in_rev-vdW-DF2": {"bonded": "Cl to 2 Rh and 1 Si", "bonded_on_the_clean_face": "Cl to 1 Si", "bonds_to_the_slab_Å": {"Cl1–Si(s)": [2.29], "Cl1–Rh(s)": [2.51, 2.77]}, "bader_charge_e": -0.55, "work_function_eV": {"the_layer_alone": 6.81, "with_it": 6.73}, "wavenumbers_cm-1": "98 190 225", "to_the_nearest_spectators_Å": ["Cl1–F(l) 2.92", "Cl1–F(l) 2.97", "Cl1–F(l) 3.01"], "structure_Å": "Cl1 0.00 0.00 0.00; Rh(s) -1.83 0.16 -2.07; Rh(s) 0.19 -1.69 -1.84; Si(s) 1.98 1.15 -0.01; F(l) 1.64 2.08 1.24; F(l) 2.90 -0.01 0.63; F(l) -2.25 -1.92 0.57"}, "doubts": ["Some of these results are doubtful; see the notes after them."], "notes_on_the_results": {"doubts": ["Cl*, with the layer, moves an atom of the slab by about 2.09 Å, so it doesn't simply lie on the face as that was cut.", "In rev-vdW-DF2 1 of 5 starts of Cl* didn't stay as they were. The lowest of those moved an atom of the surface by 2.4 Å, 0.10 eV below the given state, which may be short-lived."]}, "run_times": ["a search for a fragment's layers with the learned potential PET-MAD (128 atoms): 7,575 s on 16 vCPUs (AMD EPYC).", "anneals by molecular dynamics, and relaxations with a learned potential, and not DFT (112 atoms): 118 s on one shared H100.", "relaxations with a learned potential, and not DFT, 2 runs (112 to 113 atoms): 3 s each on one shared H100.", "rev-vdW-DF2 relaxation of a slab in our DFT code, 10 runs (112 to 113 atoms): 93 to 337 s each on 16 vCPUs (AMD EPYC, Intel Xeon).", "rev-vdW-DF2 single point on a slab in our DFT code, with a search for lower electronic states, 4 runs (112 to 113 atoms): 31 to 396 s each on 16 vCPUs (AMD EPYC).", "a search for a fragment's poses with the learned potential PET-MAD (97 atoms): 72 s on 16 vCPUs (AMD EPYC).", "a search for a fragment's poses among spectators with the learned potential PET-MAD (113 atoms): 859 s on 16 vCPUs (Intel Xeon).", "r²SCAN+rVV10 single point on a slab in our DFT code, with a search for lower electronic states, 2 runs (112 to 113 atoms): 189 to 248 s each on 16 vCPUs (AMD EPYC).", "optB88-vdW single point on a slab in our DFT code, with a search for lower electronic states, 2 runs (112 to 113 atoms): 42 to 50 s each on 16 vCPUs (AMD EPYC).", "RPBE single point on a slab in our DFT code, with a search for lower electronic states, 2 runs (112 to 113 atoms): 35 to 51 s each on 16 vCPUs (AMD EPYC, Intel Xeon).", "rev-vdW-DF2 force constants of an adsorbate by finite differences in our DFT code (113 atoms): 132 s on 16 vCPUs (AMD EPYC)."]}